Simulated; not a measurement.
{"formula": "ScAu5", "space_group": "P-62m", "property": "plasma frequency and Fermi velocity", "method": {"name": "r²SCAN", "program": "The DFT code and BoltzTraP2 26.3.1", "known_error": "In our tests on 28 metals, its plasma frequencies missed the measured ones by 13% in the median and were mostly too high, most of all in the magnets Fe and FeSn, at 1.7 and 2.6 times the measured."}, "notes": ["BoltzTraP2 interpolated the bands from 168 irreducible k-points. The sums over the Fermi surface are at 300 K, without spin–orbit coupling. The plasma frequency is Drude's, unscreened. All electrons are taken to have one mean free path λ, which isn't calculated. Correlations that make electrons heavier are left out."], "structure": {"cell": {"a": 5.037, "c": 4.881}, "sites": [["Sc", "1a", 0, 0, 0], ["Au", "2c", "1/3", "2/3", 0], ["Au", "3g", 0.3273, 0, 0.5]], "relaxed_in": "r²SCAN", "starting_structure": "a calculated one from the Alexandria database"}, "values": {"plasma_frequency_eV": 5.51, "rms_fermi_velocity_1e5_m_per_s": 5.95, "resistivity_times_mean_free_path_1e-16_ohm_m2": 12.2, "lowest_plasma_frequency_eV": 4.8, "highest_plasma_frequency_eV": 6.72, "resistivity_times_mean_free_path_along_best_axis_1e-16_ohm_m2": 9.42, "resistivity_times_mean_free_path_along_worst_axis_1e-16_ohm_m2": 14.2}, "ground_state": {"method": "r²SCAN", "program": "dft", "energy_above_hull_meV_per_atom": 71, "magnetic_order": "none"}, "notes_on_the_results": {"notes": ["The plasma frequency is 4.80 eV in the ab plane and 6.72 along c, with a root mean square of 5.51. On their own k-mesh, these sums have 0.59 states per eV and atom at the Fermi level.", "The resistivity times λ is 14.2 × 10⁻¹⁶ Ω m² in the ab plane and 9.42 along c, with a harmonic mean of 12.2.", "The remaining notes are on the crystal's structure and ground state.", "Another structure of this formula, one from Alexandria in space group C2/m, lies 7 meV per atom below the crystal."]}, "run_times": {"this_property": ["r²SCAN single point with band energies, 3 runs (6 atoms, 8×8×8 k-mesh): from 24 s (bands at 168 k-points) to 50 s (bands at 320 k-points) on 4 vCPUs (Intel Xeon), summing to 1.7 min.", "BoltzTraP2, band interpolation and Boltzmann transport, 2 runs (6 atoms, 4 bands): 10 s (168 irreducible k-points) and 13 s (72 irreducible k-points) on 4 vCPUs (AMD EPYC).", "Together these used 8.3 vCPU-minutes."]}}